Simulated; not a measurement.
{"formula": "Fe2Rh6Pd", "space_group": "C2/m", "property": "orbital make-up of the electronic states", "method": {"name": "r²SCAN, with Löwdin's projections of the states", "program": "our DFT code", "known_error": "In our tests on 61 crystals, our DFT code and VASP agreed within 0.05 eV on a centre and 1 point on a share nine times in ten, but another choice of orbitals often changes a share by 10 to 60% of itself, and typically moves a centre by 0.1 eV, or by 0.3 for an early metal's d and 0.7 for a metal's p."}, "notes": ["Our DFT code projects the states on free atoms' orbitals, made orthogonal by Löwdin's method, and our own script averages over energy, so counts and shares are approximate.", "A shell's centre is the mean energy of the middle 80% of its filled states, over all its element's atoms, and its marks are the means around their 10% and 90% points. Its count includes its share of the bonds, so a formally empty shell has one too.", "Energies are from the Fermi level, and states are counted down to −12 eV. A shell may have gaps between its marks, so its centre is a mean and needn't be a level. Weight in a distant band can pull a mark far out, and the centre too.", "Densities of states are of both spins, and are converged to about 5%, except beside narrow peaks and in dips. Those at the Fermi level are averaged over about 0.1 eV, so beside a steep edge they take in its tail.", "The rest of the states lies in shells that aren't named, such as most elements' outer s, or in no orbital, as between the atoms. Most metals' empty p shells aren't projected on, so their neighbours' counts and shares take in part of that weight.", "The remaining notes are on the crystal's structure and ground state.", "r²SCAN puts the magnetic metals Cr, Fe and Co too low in energy beside many of their compounds, so one that has been made can seem unstable, most of all where that element is among its competing phases.", "r²SCAN can give a metal moments that are too large, or that the real one lacks, and can choose the wrong order."], "values": {"filled_shells": {"Fe 3d": {"electrons_per_atom": 6.4, "centre_eV": -3.65, "lower_mark_eV": -5.4, "upper_mark_eV": -1.0}, "Rh 4d": {"electrons_per_atom": 8.2, "centre_eV": -2.89, "lower_mark_eV": -5.3, "upper_mark_eV": -0.6}, "Pd 4d": {"electrons_per_atom": 9.2, "centre_eV": -3.58, "lower_mark_eV": -5.5, "upper_mark_eV": -1.2}}, "states_at_the_fermi_level_per_eV_per_atom": 1.05, "mean_states_per_eV_per_atom_in_ranges_from_the_fermi_level": {"−1.5 to 0 eV": 1.26, "−0.3 to 0 eV": 1.06, "0 to 0.3 eV": 1.04, "0 to 1.5 eV": 1.09}, "shares_at_the_fermi_level_percent": {"Rh 4d": 73, "Fe 3d": 11, "Pd 4d": 8, "the rest": 8}, "states_at_the_fermi_level_per_eV_per_atom_of_its_element": {"Fe 3d": 0.53, "Rh 4d": 1.15, "Pd 4d": 0.74}}, "structure": {"cell": {"a": 8.417, "b": 3.805, "c": 8.034, "beta": 107.66}, "sites": [["Fe", "4i", 0.3311, 0, 0.7774], ["Rh", "4i", 0.0006, 0, 0.3342], ["Rh", "4i", 0.3321, 0, 0.4453], ["Rh", "4i", 0.3346, 0, 0.1161], ["Pd", "2a", 0, 0, 0]], "relaxed_in": "r²SCAN", "starting_structure": "a calculated one from the Alexandria database"}, "ground_state": {"method": "r²SCAN", "program": "our DFT code", "energy_above_hull_meV_per_atom": 67, "magnetic_order": "antiferromagnetic"}, "notes_on_the_results": {"notes": ["Within 1.5 eV of the Fermi level the density of states, per eV and atom and averaged over about 0.1 eV, is highest (1.43) at −1.45 eV. Within 1.5 eV of the Fermi level it is lowest (0.79) at the upper end of that range."]}, "run_times": {"this_property": ["Our DFT code, r²SCAN single point with density of states (9 atoms, 500 k-points, 3,249-point k-mesh for the density of states, spin-polarised): 3.0 min on 16 vCPUs (AMD EPYC)."]}}